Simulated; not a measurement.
{"formula": "BiMnO3", "space_group": "C2/c", "property": "the optical frequencies, with the atoms that move in each", "method": {"name": "lattice dynamics at Γ, starting from the crystal as relaxed in SCAN", "program": "VASP 6.6.1", "run_in": "SCAN", "as_run": ["VASP calculated the vibrations at Γ from displacements in SCAN, for the relaxed crystal, in its magnetic order."], "in_general": "The harmonic frequencies at the zone centre of the primitive cell are calculated in the ground state's own method and magnetic order, for a metal or an insulator. They leave out the longitudinal shift, anharmonicity and the rest of the zone, so they can't show that a crystal is stable. Against 15 or more crystals' measurements, r²SCAN's and HSE06's highest frequency was typically 2 or 3% off, more if soft. Our DFT code gives the force constants, or VASP the forces on displaced atoms, from which our own scripts take them. The scripts impose the crystal's symmetry and the acoustic sum rule, and find the modes."}, "notes": ["VASP calculated the vibrations at Γ from displacements in SCAN, for the relaxed crystal, in its magnetic order."], "structure": {"cell": {"a": 9.544, "b": 5.591, "c": 9.845, "beta": 110.69}, "sites": [["Bi", "8f", 0.1357, 0.2181, 0.6263], ["Mn", "4c", 0.25, 0.25, 0], ["Mn", "4e", 0, 0.2163, 0.25], ["O", "8f", 0.0978, 0.1777, 0.081], ["O", "8f", 0.1453, 0.437, 0.3675], ["O", "8f", 0.1463, 0.0427, 0.8368]], "relaxed_in": "SCAN", "starting_structure": "a calculated one from the Materials Project"}, "values": {"lowest_optical_vibration_at_Γ_in_cm⁻¹": 45, "highest_vibration_at_Γ_without_the_longitudinal_shift_in_cm⁻¹": 586}, "notes_on_the_results": {"notes": ["Optical vibrations at Γ in cm⁻¹, each with the element that has the largest share of its kinetic energy: 45 (77% Bi), 72 (86% Bi), 73 (77% Bi), 73 (93% Bi), 86 (90% Bi), 87 (74% Bi), 89 (56% O), 96 (87% Bi), 97 (96% Bi), 104 (55% O), 107 (97% Bi), 128 (73% O), 138 (36% Mn), 180 (57% O), 191 (62% Mn), 198 (54% O), 208 (54% Mn), 221 (57% Mn), 224 (52% O), 228 (52% Mn), 236 (53% Mn), 239 (53% O), 241 (85% O), 271 (88% O), 272 (50% Mn), 275 (57% O), 278 (69% O), 303 (68% O), 313 (93% O), 317 (52% O), 326 (70% O), 338 (85% O), 340 (94% O), 347 (61% O), 349 (98% O), 351 (72% O), 368 (76% O), 369 (50% Mn), 369 (83% O), 392 (97% O), 402 (95% O), 404 (84% O), 417 (95% O), 435 (100% O), 444 (80% O), 445 (100% O), 463 (75% O), 473 (74% O), 473 (86% O), 503 (85% O), 505 (96% O), 519 (90% O), 553 (100% O), 553 (93% O), 557 (88% O), 580 (88% O), 586 (88% O). In a polar crystal these are the transverse frequencies.", "Each element's frequency in cm⁻¹, if one of its atoms moved in every primitive cell, all in step, with the other atoms held, as a root mean square over sites and directions: Bi 114, Mn 298 and O 385. The root mean square of all the frequencies at Γ, with the three acoustic ones as zero, is 331 cm⁻¹."]}, "run_times": {"this_calculation": ["VASP, SCAN forces in one displaced cell for Γ phonons, 34 runs (20 atoms, 160 k-points, spin-polarised): 29 to 68 min each on 16 vCPUs, summing to 27 h."]}}